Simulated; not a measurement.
{"formula": "Sr2EuTaO6", "space_group": "R-3", "property": "band gap", "method": {"name": "HSE06, without phonons or spin–orbit coupling", "program": "dft", "known_error": "We have no test on trivalent europium, whose empty 4f level may set the gap, and in our tests on three chalcogenides of divalent europium, whose gaps start from 4f levels, HSE06 was 1 to 1.5 eV narrower than the measured gap."}, "notes": ["Spin–orbit coupling, which is left out, splits a partly filled f shell, and may change this gap markedly.", "Coordinates of k are in the reciprocal axes of the conventional cell.", "The remaining notes are on the crystal's structure and ground state.", "r²SCAN puts Eu's filled 4f levels too high, which narrows the gap of a compound of divalent Eu or closes it, and its volume can be 5% too small. It also binds trivalent Eu too weakly, by about 0.6 eV for each Eu atom beyond its usual error, in our test against measurement.", "r²SCAN can choose the wrong magnetic order, or give one to a crystal that really has none."], "caution": "The crystal's structure or ground state is in some doubt; see the notes after the results.", "structure": {"cell": {"a": 5.955, "c": 14.172}, "sites": [["Sr", "6c", 0, 0, 0.2578], ["Eu", "3a", 0, 0, 0], ["Ta", "3b", 0, 0, 0.5], ["O", "18f", 0.0315, 0.4346, 0.2479]], "relaxed_in": "r²SCAN", "starting_structure": "a calculated one, made by putting other elements into a structure from the Materials Project or the Crystallography Open Database and relaxing it with the learned potential PET-OMat"}, "values": {"band_gap_eV": 3.85, "gap_type": "direct", "valence_top_at": "zone-boundary point k = (0.5, 0, 0.5)", "conduction_bottom_at": "zone-boundary point k = (0.5, 0, 0.5)", "least_direct_gap_eV": 3.85, "band_gap_with_spin_orbit_eV": null}, "ground_state": {"method": "r²SCAN", "program": "dft", "energy_above_hull_meV_per_atom": 11, "band_gap_eV": 0.7, "band_gap_with_spin_orbit_eV": 0.6, "magnetic_order": "ferromagnetic", "kind_of_order_is_decided_in_this_method": false}, "notes_on_the_results": {"notes": ["Both edges belong to the majority spin.", "HSE06 with spin–orbit coupling isn't set up here for magnets. The change that the coupling makes in r²SCAN would leave a gap of 3.75 eV, but what it does to this partly filled shell there needn't hold in HSE06.", "The remaining notes are on the crystal's structure and ground state.", "The crystal lies 11 meV per atom above another structure of this formula, one built by analogy with a form of Sr₂NdTaO₆, in space group P2_1/c.", "Its Eu has a moment of about 6 μB, which marks it as trivalent, or nearly so. The real trivalent ion has no moment in its ground state, since its orbital moment, which is left out here, cancels its spin. r²SCAN also puts its one empty majority-spin 4f level at or just above the Fermi level, which closes any real gap or makes it far too narrow.", "The magnetic order is undecided, since the lowest states are too close to rank with confidence."]}, "run_times": {"this_property": ["HSE06 single point with band energies (10 atoms, 4×4×4 k-mesh, bands at 2 k-points, spin-polarised): 24 s on 16 vCPUs (AMD EPYC)."]}}